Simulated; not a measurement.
{"material": "amorphous Zn₀.₈Y₀.₂O₁.₁ on GaN", "family": "amorphous insulators on GaN and silicon carbide", "design": {"channel": "GaN", "host": "Zn", "guest": "Y", "share": 0.2, "nitrogen": 0}, "what": "one periodic stack of amorphous Zn₀.₈Y₀.₂O₁.₁ and GaN(0001), with two interfaces", "formula": "Ga120Y12Zn48H18N120O75", "method": "Quenched from the melt with the learned potential PET-MAD, and partly relaxed in r²SCAN with the channel's inner planes held. The barriers use this stack's line-up, HSE06 edges for the channel, and dielectric-dependent PBE0 edges for the vibrating glass. The channel is two mirrored halves, whose backs are capped with hydrogen and face each other across a gap.", "check_against_measurements": {"summary": "Barriers for holes were compared with 18 photoemission values from three groups, mostly of simple oxides on GaN. A change of insulator within one group's values was 0.63 eV off, against 1.03 eV for predicting no change, but among the metal oxides alone it was hardly better than predicting no change. Barriers for electrons failed the same check (1.6 eV off, no better than no change), and oxynitrides, the interface's own dipole and the other properties are unchecked.", "properties": {"barrier for holes": {"bar": "missed, with an error in a change of 0.63 eV, where 0.5 was allowed and predicting no change gives 1.03", "least_change_taken_as_resolved": "0.65 eV"}}, "failed": {"barrier for electrons": "an error in a change of 1.63 eV, against a bar of 0.50 and 1.60 for predicting no change"}}, "known_limit": "Against 12 measured cases on GaN and SiC, ten of this method's conduction edges were within about 0.8 eV, as often high as low. MgO's was about 3 eV too low, and that of an oxide of Al and Ti 1.5 eV too high. So a change in the barrier for electrons between insulators was no better than predicting none.", "caveats": ["By our own rule, a cell is partly crystallised if its cations' strongest Bragg peak is over half a perfect crystal's. Glassy ones have 0.15 to 0.4 of it, and some lie between.", "The hybrid's gaps of these glasses can miss those of real films by about 2 eV either way. Silica's is 9.9 eV against a measured 8.9 (Afanas'ev and Stesmans, 2000), and MgO's barriers on GaN are 2.3 eV for holes and 0.1 for electrons, against a measured 1.2 and 2.8 (Supardan and colleagues, 2019)."], "against_photoemission": "This very pair wasn't compared. In the check's ZnO on GaN, the barrier for holes is 0.71 eV below one group's measured value. This design may miss by another amount.", "quench_ps": 13.8, "partly_crystallised": false, "strongest_bragg_peak_of_the_cations": 0.262, "barriers_ev": {"electrons": -0.047, "holes": 0.532}, "r2scan_gap_at_one_k_point_ev": 1.996, "largest_force_left_ev_angstrom": 0.082, "structure_from_learned_potential": {"lattice_angstrom": [[9.567, 5.524, 0.0], [-9.567, 5.524, 0.0], [0.0, 0.0, 47.515]], "sites_fractional": [["Ga", 0.002, 0.501, 0.591], ["Ga", 0.1681, 0.8352, 0.5886], ["Ga", 0.9968, 0.9965, 0.5899], ["Ga", 0.1674, 0.332, 0.5888], ["Ga", 0.3298, 0.6635, 0.5906], ["Ga", 0.3317, 0.1649, 0.5909], ["Ga", 0.4973, 0.4982, 0.5901], ["Ga", 0.6654, 0.829, 0.5904], ["Ga", 0.5018, 0.9978, 0.5898], ["Ga", 0.6652, 0.3316, 0.5914], ["Ga", 0.8315, 0.6634, 0.5895], ["Ga", 0.8297, 0.1627, 0.5904], ["N", 0.1661, 0.6661, 0.5767], ["N", 0.3363, 0.0014, 0.5767], ["N", 0.1647, 0.1627, 0.5768], ["N", 0.3325, 0.5, 0.5765], ["N", 0.4983, 0.8291, 0.5771], ["N", 0.4988, 0.3316, 0.5774], ["N", 0.6652, 0.6634, 0.5766], ["N", 0.8309, 0.9974, 0.5769], ["N", 0.6662, 0.1665, 0.577], ["N", 0.8331, 0.4966, 0.5774], ["N", 0.9983, 0.8315, 0.5766], ["N", 0.9978, 0.3317, 0.5775], ["Ga", 0.1666, 0.6662, 0.5357], ["Ga", 0.3343, 0.0008, 0.5357], ["Ga", 0.1667, 0.1659, 0.5358], ["Ga", 0.3337, 0.5005, 0.5356], ["Ga", 0.4998, 0.8326, 0.536], ["Ga", 0.5001, 0.333, 0.5362], ["Ga", 0.6664, 0.6663, 0.5357], ["Ga", 0.8329, 0.9997, 0.5358], ["Ga", 0.6667, 0.167, 0.5359], ["Ga", 0.8333, 0.4992, 0.5361], ["Ga", 0.9995, 0.8331, 0.5356], ["Ga", 0.9993, 0.3332, 0.5361], ["N", 0.0, 0.5, 0.5224], ["N", 0.1667, 0.8333, 0.5224], ["N", 0.0, 0.0, 0.5224], ["N", 0.1667, 0.3333, 0.5224], ["N", 0.3333, 0.6667, 0.5224], ["N", 0.3333, 0.1667, 0.5224], ["N", 0.5, 0.5, 0.5224], ["N", 0.6667, 0.8333, 0.5224], ["N", 0.5, 0.0, 0.5224], ["N", 0.6667, 0.3333, 0.5224], ["N", 0.8333, 0.6667, 0.5224], ["N", 0.8333, 0.1667, 0.5224], ["Ga", 0.0, 0.5, 0.4812], ["Ga", 0.1667, 0.8333, 0.4812], ["Ga", 0.0, 0.0, 0.4812], ["Ga", 0.1667, 0.3333, 0.4812], ["Ga", 0.3333, 0.6667, 0.4812], ["Ga", 0.3333, 0.1667, 0.4812], ["Ga", 0.5, 0.5, 0.4812], ["Ga", 0.6667, 0.8333, 0.4812], ["Ga", 0.5, 0.0, 0.4812], ["Ga", 0.6667, 0.3333, 0.4812], ["Ga", 0.8333, 0.6667, 0.4812], ["Ga", 0.8333, 0.1667, 0.4812], ["N", 0.1667, 0.6667, 0.4677], ["N", 0.3333, 1.0, 0.4677], ["N", 0.1667, 0.1667, 0.4677], ["N", 0.3333, 0.5, 0.4677], ["N", 0.5, 0.8333, 0.4677], ["N", 0.5, 0.3333, 0.4677], ["N", 0.6667, 0.6667, 0.4677], ["N", 0.8333, 1.0, 0.4677], ["N", 0.6667, 0.1667, 0.4677], ["N", 0.8333, 0.5, 0.4677], ["N", 0.0, 0.8333, 0.4677], ["N", 1.0, 0.3333, 0.4677], ["Ga", 0.1667, 0.6667, 0.4265], ["Ga", 0.3333, 1.0, 0.4265], ["Ga", 0.1667, 0.1667, 0.4265], ["Ga", 0.3333, 0.5, 0.4265], ["Ga", 0.5, 0.8333, 0.4265], ["Ga", 0.5, 0.3333, 0.4265], ["Ga", 0.6667, 0.6667, 0.4265], ["Ga", 0.8333, 1.0, 0.4265], ["Ga", 0.6667, 0.1667, 0.4265], ["Ga", 0.8333, 0.5, 0.4265], ["Ga", 0.0, 0.8333, 0.4265], ["Ga", 1.0, 0.3333, 0.4265], ["N", 0.0, 0.5, 0.413], ["N", 0.1667, 0.8333, 0.413], ["N", 0.0, 0.0, 0.413], ["N", 0.1667, 0.3333, 0.413], ["N", 0.3333, 0.6667, 0.413], ["N", 0.3333, 0.1667, 0.413], ["N", 0.5, 0.5, 0.413], ["N", 0.6667, 0.8333, 0.413], ["N", 0.5, 0.0, 0.413], ["N", 0.6667, 0.3333, 0.413], ["N", 0.8333, 0.6667, 0.413], ["N", 0.8333, 0.1667, 0.413], ["Ga", 0.0, 0.5, 0.3719], ["Ga", 0.1667, 0.8333, 0.3719], ["Ga", 0.0, 0.0, 0.3719], ["Ga", 0.1667, 0.3333, 0.3719], ["Ga", 0.3333, 0.6667, 0.3719], ["Ga", 0.3333, 0.1667, 0.3719], ["Ga", 0.5, 0.5, 0.3719], ["Ga", 0.6667, 0.8333, 0.3719], ["Ga", 0.5, 0.0, 0.3719], ["Ga", 0.6667, 0.3333, 0.3719], ["Ga", 0.8333, 0.6667, 0.3719], ["Ga", 0.8333, 0.1667, 0.3719], ["N", 0.1667, 0.6667, 0.3584], ["N", 0.3333, 1.0, 0.3584], ["N", 0.1667, 0.1667, 0.3584], ["N", 0.3333, 0.5, 0.3584], ["N", 0.5, 0.8333, 0.3584], ["N", 0.5, 0.3333, 0.3584], ["N", 0.6667, 0.6667, 0.3584], ["N", 0.8333, 1.0, 0.3584], ["N", 0.6667, 0.1667, 0.3584], ["N", 0.8333, 0.5, 0.3584], ["N", 0.0, 0.8333, 0.3584], ["N", 1.0, 0.3333, 0.3584], ["H", 0.3333, 1.0, 0.3369], ["H", 0.1667, 0.1667, 0.3369], ["H", 0.3333, 0.5, 0.3369], ["H", 0.5, 0.8333, 0.3369], ["H", 0.6667, 0.6667, 0.3369], ["H", 0.6667, 0.1667, 0.3369], ["H", 0.8333, 0.5, 0.3369], ["H", 0.0, 0.8333, 0.3369], ["H", 1.0, 0.3333, 0.3369], ["Ga", 0.0007, 0.5015, 0.9998], ["Ga", 0.1661, 0.8357, 0.0074], ["Ga", 0.0041, 0.0037, 0.0019], ["Ga", 0.1662, 0.3362, 0.9975], ["Ga", 0.3341, 0.6704, 0.9988], ["Ga", 0.335, 0.1706, 0.9998], ["Ga", 0.4964, 0.5021, 0.9998], ["Ga", 0.6696, 0.8376, 0.9988], ["Ga", 0.4997, 0.0039, 0.9993], ["Ga", 0.6683, 0.3356, 0.9997], ["Ga", 0.8332, 0.6683, 0.9975], ["Ga", 0.8307, 0.1645, 0.0017], ["N", 0.1675, 0.6684, 0.0136], ["N", 0.3329, 0.0025, 0.014], ["N", 0.1699, 0.1735, 0.0136], ["N", 0.3298, 0.5016, 0.0129], ["N", 0.5021, 0.8367, 0.0126], ["N", 0.5014, 0.3375, 0.0134], ["N", 0.668, 0.6696, 0.0123], ["N", 0.8341, 0.9987, 0.0142], ["N", 0.6658, 0.1691, 0.0141], ["N", 0.8356, 0.5047, 0.0127], ["N", 0.9966, 0.8302, 0.0142], ["N", 0.0004, 0.3346, 0.0131], ["Ga", 0.167, 0.665, 0.0553], ["Ga", 0.3354, 0.0023, 0.0555], ["Ga", 0.1678, 0.1688, 0.0544], ["Ga", 0.3325, 0.4995, 0.054], ["Ga", 0.5007, 0.8338, 0.0539], ["Ga", 0.5007, 0.3343, 0.0543], ["Ga", 0.667, 0.6672, 0.0538], ["Ga", 0.8326, 0.9993, 0.0549], ["Ga", 0.6668, 0.1675, 0.0547], ["Ga", 0.8335, 0.5008, 0.054], ["Ga", 0.9973, 0.8321, 0.0556], ["Ga", 0.0008, 0.3334, 0.0542], ["N", 0.0, 0.5, 0.0681], ["N", 0.1667, 0.8333, 0.0681], ["N", 0.0, 0.0, 0.0681], ["N", 0.1667, 0.3333, 0.0681], ["N", 0.3333, 0.6667, 0.0681], ["N", 0.3333, 0.1667, 0.0681], ["N", 0.5, 0.5, 0.0681], ["N", 0.6667, 0.8333, 0.0681], ["N", 0.5, 0.0, 0.0681], ["N", 0.6667, 0.3333, 0.0681], ["N", 0.8333, 0.6667, 0.0681], ["N", 0.8333, 0.1667, 0.0681], ["Ga", 0.0, 0.5, 0.1093], ["Ga", 0.1667, 0.8333, 0.1093], ["Ga", 0.0, 0.0, 0.1093], ["Ga", 0.1667, 0.3333, 0.1093], ["Ga", 0.3333, 0.6667, 0.1093], ["Ga", 0.3333, 0.1667, 0.1093], ["Ga", 0.5, 0.5, 0.1093], ["Ga", 0.6667, 0.8333, 0.1093], ["Ga", 0.5, 0.0, 0.1093], ["Ga", 0.6667, 0.3333, 0.1093], ["Ga", 0.8333, 0.6667, 0.1093], ["Ga", 0.8333, 0.1667, 0.1093], ["N", 0.1667, 0.6667, 0.1228], ["N", 0.3333, 1.0, 0.1228], ["N", 0.1667, 0.1667, 0.1228], ["N", 0.3333, 0.5, 0.1228], ["N", 0.5, 0.8333, 0.1228], ["N", 0.5, 0.3333, 0.1228], ["N", 0.6667, 0.6667, 0.1228], ["N", 0.8333, 1.0, 0.1228], ["N", 0.6667, 0.1667, 0.1228], ["N", 0.8333, 0.5, 0.1228], ["N", 0.0, 0.8333, 0.1228], ["N", 1.0, 0.3333, 0.1228], ["Ga", 0.1667, 0.6667, 0.164], ["Ga", 0.3333, 1.0, 0.164], ["Ga", 0.1667, 0.1667, 0.164], ["Ga", 0.3333, 0.5, 0.164], ["Ga", 0.5, 0.8333, 0.164], ["Ga", 0.5, 0.3333, 0.164], ["Ga", 0.6667, 0.6667, 0.164], ["Ga", 0.8333, 1.0, 0.164], ["Ga", 0.6667, 0.1667, 0.164], ["Ga", 0.8333, 0.5, 0.164], ["Ga", 0.0, 0.8333, 0.164], ["Ga", 1.0, 0.3333, 0.164], ["N", 0.0, 0.5, 0.1775], ["N", 0.1667, 0.8333, 0.1775], ["N", 0.0, 0.0, 0.1775], ["N", 0.1667, 0.3333, 0.1775], ["N", 0.3333, 0.6667, 0.1775], ["N", 0.3333, 0.1667, 0.1775], ["N", 0.5, 0.5, 0.1775], ["N", 0.6667, 0.8333, 0.1775], ["N", 0.5, 0.0, 0.1775], ["N", 0.6667, 0.3333, 0.1775], ["N", 0.8333, 0.6667, 0.1775], ["N", 0.8333, 0.1667, 0.1775], ["Ga", 0.0, 0.5, 0.2186], ["Ga", 0.1667, 0.8333, 0.2186], ["Ga", 0.0, 0.0, 0.2186], ["Ga", 0.1667, 0.3333, 0.2186], ["Ga", 0.3333, 0.6667, 0.2186], ["Ga", 0.3333, 0.1667, 0.2186], ["Ga", 0.5, 0.5, 0.2186], ["Ga", 0.6667, 0.8333, 0.2186], ["Ga", 0.5, 0.0, 0.2186], ["Ga", 0.6667, 0.3333, 0.2186], ["Ga", 0.8333, 0.6667, 0.2186], ["Ga", 0.8333, 0.1667, 0.2186], ["N", 0.1667, 0.6667, 0.2321], ["N", 0.3333, 1.0, 0.2321], ["N", 0.1667, 0.1667, 0.2321], ["N", 0.3333, 0.5, 0.2321], ["N", 0.5, 0.8333, 0.2321], ["N", 0.5, 0.3333, 0.2321], ["N", 0.6667, 0.6667, 0.2321], ["N", 0.8333, 1.0, 0.2321], ["N", 0.6667, 0.1667, 0.2321], ["N", 0.8333, 0.5, 0.2321], ["N", 0.0, 0.8333, 0.2321], ["N", 1.0, 0.3333, 0.2321], ["H", 0.3333, 1.0, 0.2536], ["H", 0.1667, 0.1667, 0.2536], ["H", 0.3333, 0.5, 0.2536], ["H", 0.5, 0.8333, 0.2536], ["H", 0.6667, 0.6667, 0.2536], ["H", 0.6667, 0.1667, 0.2536], ["H", 0.8333, 0.5, 0.2536], ["H", 0.0, 0.8333, 0.2536], ["H", 1.0, 0.3333, 0.2536], ["O", 0.6744, 0.4388, 0.7403], ["O", 0.7259, 0.6988, 0.6808], ["O", 0.7515, 0.2183, 0.7417], ["O", 0.3356, 0.9431, 0.6781], ["Zn", 0.4117, 0.5771, 0.8724], ["O", 0.4882, 0.4969, 0.629], ["Y", 0.3822, 0.8365, 0.8273], ["O", 0.8108, 0.8804, 0.754], ["O", 0.8259, 0.1453, 0.9634], ["O", 0.3632, 0.9134, 0.8728], ["O", 0.0973, 0.6849, 0.9096], ["Zn", 0.6715, 0.817, 0.7022], ["O", 0.8175, 0.4903, 0.6823], ["Zn", 0.4652, 0.8708, 0.8992], ["Zn", 0.0028, 0.9793, 0.743], ["O", 0.9478, 0.7194, 0.737], ["O", 0.9996, 0.1648, 0.8573], ["Zn", 0.9653, 0.3054, 0.9474], ["Zn", 0.1658, 0.8761, 0.7035], ["Zn", 0.2991, 0.2012, 0.7075], ["O", 0.3253, 0.1608, 0.6301], ["Zn", 0.1486, 0.9953, 0.65], ["O", 0.5458, 0.9246, 0.7865], ["O", 0.0231, 0.3203, 0.674], ["O", 0.1699, 0.3285, 0.6273], ["O", 0.0638, 0.9046, 0.8545], ["O", 0.5536, 0.2536, 0.8576], ["O", 0.8867, 0.1181, 0.7954], ["O", 0.0149, 0.5022, 0.9611], ["Zn", 0.7051, 0.0737, 0.8115], ["Y", 0.6492, 0.5006, 0.6565], ["O", 0.8299, 0.6584, 0.6285], ["Zn", 0.0086, 0.2957, 0.8825], ["O", 0.0084, 0.4422, 0.7584], ["Zn", 0.3639, 0.4429, 0.817], ["Y", 0.5081, 0.191, 0.9327], ["O", 0.9675, 0.0023, 0.9128], ["Y", 0.4923, 0.2249, 0.8122], ["Zn", 0.5018, 0.6851, 0.9452], ["O", 0.8053, 0.5487, 0.8452], ["Zn", 0.4055, 0.8477, 0.7052], ["Y", 0.4825, 0.1406, 0.6568], ["O", 0.5268, 0.4429, 0.7952], ["O", 0.4382, 0.6928, 0.9065], ["Zn", 0.5744, 0.0798, 0.76], ["O", 0.0296, 0.9888, 0.9651], ["Zn", 0.5615, 0.0933, 0.8691], ["O", 0.5214, 0.8181, 0.677], ["Zn", 0.6564, 0.5836, 0.8266], ["O", 0.2074, 0.4637, 0.8837], ["Zn", 0.0027, 0.1693, 0.6437], ["O", 0.3412, 0.1704, 0.9617], ["Zn", 0.9934, 0.005, 0.8744], ["O", 0.1504, 0.3281, 0.9574], ["Zn", 0.1619, 0.5455, 0.8517], ["O", 0.3575, 0.6125, 0.8333], ["Zn", 0.1192, 0.5208, 0.7932], ["Zn", 0.7248, 0.0925, 0.7094], ["O", 0.4861, 0.3109, 0.684], ["O", 0.5023, 0.024, 0.9615], ["Zn", 0.1828, 0.0403, 0.8261], ["O", 0.3382, 0.201, 0.9055], ["Zn", 0.0363, 0.2516, 0.8209], ["O", 0.1467, 0.7056, 0.8441], ["Y", 0.7518, 0.6497, 0.7623], ["O", 0.3015, 0.24, 0.8315], ["Zn", 0.8013, 0.3919, 0.7646], ["Y", 0.169, 0.1548, 0.9362], ["Zn", 0.9152, 0.2283, 0.7596], ["O", 0.4457, 0.1527, 0.7647], ["O", 0.0056, 0.4138, 0.8274], ["Zn", 0.8795, 0.9394, 0.7942], ["Zn", 0.1597, 0.8148, 0.8779], ["O", 0.8579, 0.555, 0.7887], ["Zn", 0.4899, 0.346, 0.7569], ["O", 0.5983, 0.9847, 0.8434], ["O", 0.3168, 0.6586, 0.6304], ["O", 0.5088, 0.9903, 0.6288], ["O", 0.5956, 0.0639, 0.9092], ["Zn", 0.6022, 0.8378, 0.7581], ["O", 0.4922, 0.5187, 0.9609], ["Zn", 0.3317, 0.831, 0.645], ["Zn", 0.1814, 0.4793, 0.6525], ["Zn", 0.8321, 0.4171, 0.8225], ["O", 0.6771, 0.436, 0.9116], ["O", 0.0244, 0.8135, 0.6742], ["O", 0.6652, 0.8174, 0.6293], ["Zn", 0.4274, 0.5332, 0.7122], ["O", 0.0127, 0.5148, 0.6307], ["Zn", 0.1952, 0.3186, 0.7576], ["Y", 0.2491, 0.9368, 0.7676], ["O", 0.3508, 0.4994, 0.6758], ["Y", 0.1985, 0.5677, 0.9245], ["O", 0.6625, 0.3287, 0.6307], ["O", 0.1676, 0.1555, 0.676], ["Y", 0.8957, 0.5359, 0.9281], ["O", 0.6675, 0.1906, 0.6834], ["O", 0.0337, 0.1771, 0.7378], ["O", 0.1921, 0.3804, 0.7939], ["Zn", 0.0151, 0.1687, 0.6972], ["O", 0.8161, 0.0128, 0.6871], ["O", 0.1855, 0.0254, 0.7297], ["Zn", 0.8751, 0.6742, 0.6998], ["O", 0.8223, 0.1517, 0.6298], ["O", 0.2401, 0.7897, 0.7293], ["O", 0.7024, 0.2531, 0.8009], ["Y", 0.9907, 0.7274, 0.8185], ["Zn", 0.6637, 0.4465, 0.8728], ["O", 0.3338, 0.6757, 0.9606], ["O", 0.7831, 0.7483, 0.8067], ["Zn", 0.0082, 0.6811, 0.6443], ["Zn", 0.068, 0.6381, 0.7481], ["O", 0.8297, 0.672, 0.9571], ["Zn", 0.3777, 0.2691, 0.8691], ["O", 0.6783, 0.8477, 0.9581], ["O", 0.9601, 0.379, 0.9111], ["O", 0.5167, 0.4941, 0.8579], ["Zn", 0.6667, 0.9745, 0.6504], ["O", 0.3326, 0.0001, 0.8127], ["Zn", 0.8651, 0.8715, 0.9433], ["O", 0.3498, 0.3577, 0.7342], ["O", 0.0687, 0.9433, 0.7907], ["O", 0.675, 0.3537, 0.9612], ["Zn", 0.8329, 0.8241, 0.6485], ["Zn", 0.6692, 0.3368, 0.7078], ["Zn", 0.4827, 0.6636, 0.6498], ["Zn", 0.3187, 0.324, 0.6518], ["O", 0.174, 0.8444, 0.6274], ["O", 0.1648, 0.7187, 0.7871], ["O", 0.5706, 0.6753, 0.7345], ["Zn", 0.659, 0.016, 0.9446], ["Y", 0.8503, 0.3383, 0.657], ["O", 0.9859, 0.9921, 0.6296], ["Zn", 0.6378, 0.503, 0.9461], ["O", 0.5645, 0.9468, 0.7294]]}, "structure_after_r2scan": {"lattice_angstrom": [[9.567, 5.524, 0.0], [-9.567, 5.524, 0.0], [0.0, 0.0, 47.515]], "sites_fractional": [["Ga", 0.0013, 0.501, 0.5912], ["Ga", 0.1682, 0.8352, 0.5889], ["Ga", 0.9965, 0.9965, 0.5901], ["Ga", 0.1673, 0.3321, 0.5891], ["Ga", 0.3292, 0.6634, 0.5908], ["Ga", 0.3314, 0.1649, 0.5911], ["Ga", 0.4973, 0.4984, 0.5903], ["Ga", 0.665, 0.8292, 0.5905], ["Ga", 0.5017, 0.9982, 0.5901], ["Ga", 0.6648, 0.3315, 0.5916], ["Ga", 0.831, 0.6635, 0.5895], ["Ga", 0.8297, 0.163, 0.5906], ["N", 0.1656, 0.666, 0.5767], ["N", 0.3362, 0.0016, 0.5768], ["N", 0.1645, 0.1628, 0.5769], ["N", 0.3323, 0.5001, 0.5766], ["N", 0.4978, 0.8293, 0.5773], ["N", 0.4985, 0.3316, 0.5775], ["N", 0.6649, 0.6637, 0.5766], ["N", 0.8307, 0.9976, 0.5769], ["N", 0.6661, 0.1665, 0.5771], ["N", 0.8326, 0.4966, 0.5774], ["N", 0.9984, 0.8317, 0.5767], ["N", 0.9979, 0.332, 0.5776], ["Ga", 0.1666, 0.6662, 0.5358], ["Ga", 0.3342, 0.0008, 0.5359], ["Ga", 0.1666, 0.1659, 0.5359], ["Ga", 0.3336, 0.5006, 0.5357], ["Ga", 0.4996, 0.8326, 0.5361], ["Ga", 0.5, 0.333, 0.5363], ["Ga", 0.6663, 0.6663, 0.5358], ["Ga", 0.833, 0.9997, 0.5359], ["Ga", 0.6667, 0.167, 0.5361], ["Ga", 0.8332, 0.4992, 0.5362], ["Ga", 0.9996, 0.8332, 0.5357], ["Ga", 0.9994, 0.3333, 0.5362], ["N", 0.0, 0.5, 0.5224], ["N", 0.1667, 0.8333, 0.5224], ["N", 0.0, 0.0, 0.5224], ["N", 0.1667, 0.3333, 0.5224], ["N", 0.3333, 0.6667, 0.5224], ["N", 0.3333, 0.1667, 0.5224], ["N", 0.5, 0.5, 0.5224], ["N", 0.6667, 0.8333, 0.5224], ["N", 0.5, 0.0, 0.5224], ["N", 0.6667, 0.3333, 0.5224], ["N", 0.8333, 0.6667, 0.5224], ["N", 0.8333, 0.1667, 0.5224], ["Ga", 0.0, 0.5, 0.4812], ["Ga", 0.1667, 0.8333, 0.4812], ["Ga", 0.0, 0.0, 0.4812], ["Ga", 0.1667, 0.3333, 0.4812], ["Ga", 0.3333, 0.6667, 0.4812], ["Ga", 0.3333, 0.1667, 0.4812], ["Ga", 0.5, 0.5, 0.4812], ["Ga", 0.6667, 0.8333, 0.4812], ["Ga", 0.5, 0.0, 0.4812], ["Ga", 0.6667, 0.3333, 0.4812], ["Ga", 0.8333, 0.6667, 0.4812], ["Ga", 0.8333, 0.1667, 0.4812], ["N", 0.1667, 0.6667, 0.4677], ["N", 0.3333, 1.0, 0.4677], ["N", 0.1667, 0.1667, 0.4677], ["N", 0.3333, 0.5, 0.4677], ["N", 0.5, 0.8333, 0.4677], ["N", 0.5, 0.3333, 0.4677], ["N", 0.6667, 0.6667, 0.4677], ["N", 0.8333, 1.0, 0.4677], ["N", 0.6667, 0.1667, 0.4677], ["N", 0.8333, 0.5, 0.4677], ["N", 0.0, 0.8333, 0.4677], ["N", 1.0, 0.3333, 0.4677], ["Ga", 0.1667, 0.6667, 0.4265], ["Ga", 0.3333, 1.0, 0.4265], ["Ga", 0.1667, 0.1667, 0.4265], ["Ga", 0.3333, 0.5, 0.4265], ["Ga", 0.5, 0.8333, 0.4265], ["Ga", 0.5, 0.3333, 0.4265], ["Ga", 0.6667, 0.6667, 0.4265], ["Ga", 0.8333, 1.0, 0.4265], ["Ga", 0.6667, 0.1667, 0.4265], ["Ga", 0.8333, 0.5, 0.4265], ["Ga", 0.0, 0.8333, 0.4265], ["Ga", 1.0, 0.3333, 0.4265], ["N", 0.0, 0.5, 0.413], ["N", 0.1667, 0.8333, 0.413], ["N", 0.0, 0.0, 0.413], ["N", 0.1667, 0.3333, 0.413], ["N", 0.3333, 0.6667, 0.413], ["N", 0.3333, 0.1667, 0.413], ["N", 0.5, 0.5, 0.413], ["N", 0.6667, 0.8333, 0.413], ["N", 0.5, 0.0, 0.413], ["N", 0.6667, 0.3333, 0.413], ["N", 0.8333, 0.6667, 0.413], ["N", 0.8333, 0.1667, 0.413], ["Ga", 0.0, 0.5, 0.3719], ["Ga", 0.1667, 0.8333, 0.3719], ["Ga", 0.0, 0.0, 0.3719], ["Ga", 0.1667, 0.3333, 0.3719], ["Ga", 0.3333, 0.6667, 0.3719], ["Ga", 0.3333, 0.1667, 0.3719], ["Ga", 0.5, 0.5, 0.3719], ["Ga", 0.6667, 0.8333, 0.3719], ["Ga", 0.5, 0.0, 0.3719], ["Ga", 0.6667, 0.3333, 0.3719], ["Ga", 0.8333, 0.6667, 0.3719], ["Ga", 0.8333, 0.1667, 0.3719], ["N", 0.1667, 0.6667, 0.3584], ["N", 0.3333, 1.0, 0.3584], ["N", 0.1667, 0.1667, 0.3584], ["N", 0.3333, 0.5, 0.3584], ["N", 0.5, 0.8333, 0.3584], ["N", 0.5, 0.3333, 0.3584], ["N", 0.6667, 0.6667, 0.3584], ["N", 0.8333, 1.0, 0.3584], ["N", 0.6667, 0.1667, 0.3584], ["N", 0.8333, 0.5, 0.3584], ["N", 0.0, 0.8333, 0.3584], ["N", 1.0, 0.3333, 0.3584], ["H", 0.3333, 1.0, 0.3369], ["H", 0.1667, 0.1667, 0.3369], ["H", 0.3333, 0.5, 0.3369], ["H", 0.5, 0.8333, 0.3369], ["H", 0.6667, 0.6667, 0.3369], ["H", 0.6667, 0.1667, 0.3369], ["H", 0.8333, 0.5, 0.3369], ["H", 0.0, 0.8333, 0.3369], ["H", 1.0, 0.3333, 0.3369], ["Ga", 0.0022, 0.5012, 0.9998], ["Ga", 0.1667, 0.8357, 0.0068], ["Ga", 0.0057, 0.0033, 0.0019], ["Ga", 0.1674, 0.3352, 0.9976], ["Ga", 0.3354, 0.6701, 0.9989], ["Ga", 0.3363, 0.1702, 0.9997], ["Ga", 0.4975, 0.5016, 0.9999], ["Ga", 0.6715, 0.8374, 0.9989], ["Ga", 0.5002, 0.0028, 0.9992], ["Ga", 0.6693, 0.3347, 0.9998], ["Ga", 0.8339, 0.6672, 0.9977], ["Ga", 0.831, 0.1645, 0.0018], ["N", 0.1688, 0.6688, 0.0135], ["N", 0.3339, 0.0021, 0.014], ["N", 0.1714, 0.173, 0.0137], ["N", 0.3309, 0.5012, 0.013], ["N", 0.5038, 0.8363, 0.0127], ["N", 0.5027, 0.3372, 0.0134], ["N", 0.6691, 0.6692, 0.0124], ["N", 0.8358, 0.9992, 0.0141], ["N", 0.6659, 0.1682, 0.0143], ["N", 0.8368, 0.504, 0.0129], ["N", 0.9972, 0.8296, 0.0144], ["N", 0.0015, 0.3341, 0.0131], ["Ga", 0.1671, 0.6652, 0.0551], ["Ga", 0.3354, 0.0022, 0.0553], ["Ga", 0.168, 0.1689, 0.0544], ["Ga", 0.3325, 0.4994, 0.054], ["Ga", 0.5009, 0.8339, 0.0539], ["Ga", 0.5007, 0.3343, 0.0542], ["Ga", 0.6672, 0.6672, 0.0538], ["Ga", 0.8328, 0.9993, 0.0548], ["Ga", 0.6666, 0.1673, 0.0547], ["Ga", 0.8336, 0.5008, 0.054], ["Ga", 0.9975, 0.832, 0.0554], ["Ga", 0.0009, 0.3333, 0.0542], ["N", 0.0, 0.5, 0.0681], ["N", 0.1667, 0.8333, 0.0681], ["N", 0.0, 0.0, 0.0681], ["N", 0.1667, 0.3333, 0.0681], ["N", 0.3333, 0.6667, 0.0681], ["N", 0.3333, 0.1667, 0.0681], ["N", 0.5, 0.5, 0.0681], ["N", 0.6667, 0.8333, 0.0681], ["N", 0.5, 0.0, 0.0681], ["N", 0.6667, 0.3333, 0.0681], ["N", 0.8333, 0.6667, 0.0681], ["N", 0.8333, 0.1667, 0.0681], ["Ga", 0.0, 0.5, 0.1093], ["Ga", 0.1667, 0.8333, 0.1093], ["Ga", 0.0, 0.0, 0.1093], ["Ga", 0.1667, 0.3333, 0.1093], ["Ga", 0.3333, 0.6667, 0.1093], ["Ga", 0.3333, 0.1667, 0.1093], ["Ga", 0.5, 0.5, 0.1093], ["Ga", 0.6667, 0.8333, 0.1093], ["Ga", 0.5, 0.0, 0.1093], ["Ga", 0.6667, 0.3333, 0.1093], ["Ga", 0.8333, 0.6667, 0.1093], ["Ga", 0.8333, 0.1667, 0.1093], ["N", 0.1667, 0.6667, 0.1228], ["N", 0.3333, 1.0, 0.1228], ["N", 0.1667, 0.1667, 0.1228], ["N", 0.3333, 0.5, 0.1228], ["N", 0.5, 0.8333, 0.1228], ["N", 0.5, 0.3333, 0.1228], ["N", 0.6667, 0.6667, 0.1228], ["N", 0.8333, 1.0, 0.1228], ["N", 0.6667, 0.1667, 0.1228], ["N", 0.8333, 0.5, 0.1228], ["N", 0.0, 0.8333, 0.1228], ["N", 1.0, 0.3333, 0.1228], ["Ga", 0.1667, 0.6667, 0.164], ["Ga", 0.3333, 1.0, 0.164], ["Ga", 0.1667, 0.1667, 0.164], ["Ga", 0.3333, 0.5, 0.164], ["Ga", 0.5, 0.8333, 0.164], ["Ga", 0.5, 0.3333, 0.164], ["Ga", 0.6667, 0.6667, 0.164], ["Ga", 0.8333, 1.0, 0.164], ["Ga", 0.6667, 0.1667, 0.164], ["Ga", 0.8333, 0.5, 0.164], ["Ga", 0.0, 0.8333, 0.164], ["Ga", 1.0, 0.3333, 0.164], ["N", 0.0, 0.5, 0.1775], ["N", 0.1667, 0.8333, 0.1775], ["N", 0.0, 0.0, 0.1775], ["N", 0.1667, 0.3333, 0.1775], ["N", 0.3333, 0.6667, 0.1775], ["N", 0.3333, 0.1667, 0.1775], ["N", 0.5, 0.5, 0.1775], ["N", 0.6667, 0.8333, 0.1775], ["N", 0.5, 0.0, 0.1775], ["N", 0.6667, 0.3333, 0.1775], ["N", 0.8333, 0.6667, 0.1775], ["N", 0.8333, 0.1667, 0.1775], ["Ga", 0.0, 0.5, 0.2186], ["Ga", 0.1667, 0.8333, 0.2186], ["Ga", 0.0, 0.0, 0.2186], ["Ga", 0.1667, 0.3333, 0.2186], ["Ga", 0.3333, 0.6667, 0.2186], ["Ga", 0.3333, 0.1667, 0.2186], ["Ga", 0.5, 0.5, 0.2186], ["Ga", 0.6667, 0.8333, 0.2186], ["Ga", 0.5, 0.0, 0.2186], ["Ga", 0.6667, 0.3333, 0.2186], ["Ga", 0.8333, 0.6667, 0.2186], ["Ga", 0.8333, 0.1667, 0.2186], ["N", 0.1667, 0.6667, 0.2321], ["N", 0.3333, 1.0, 0.2321], ["N", 0.1667, 0.1667, 0.2321], ["N", 0.3333, 0.5, 0.2321], ["N", 0.5, 0.8333, 0.2321], ["N", 0.5, 0.3333, 0.2321], ["N", 0.6667, 0.6667, 0.2321], ["N", 0.8333, 1.0, 0.2321], ["N", 0.6667, 0.1667, 0.2321], ["N", 0.8333, 0.5, 0.2321], ["N", 0.0, 0.8333, 0.2321], ["N", 1.0, 0.3333, 0.2321], ["H", 0.3333, 1.0, 0.2536], ["H", 0.1667, 0.1667, 0.2536], ["H", 0.3333, 0.5, 0.2536], ["H", 0.5, 0.8333, 0.2536], ["H", 0.6667, 0.6667, 0.2536], ["H", 0.6667, 0.1667, 0.2536], ["H", 0.8333, 0.5, 0.2536], ["H", 0.0, 0.8333, 0.2536], ["H", 1.0, 0.3333, 0.2536], ["O", 0.6716, 0.4318, 0.741], ["O", 0.7261, 0.6998, 0.6809], ["O", 0.7513, 0.2116, 0.7425], ["O", 0.3361, 0.9432, 0.6785], ["Zn", 0.413, 0.5715, 0.8727], ["O", 0.4897, 0.4976, 0.6291], ["Y", 0.3827, 0.8283, 0.8274], ["O", 0.8111, 0.8741, 0.7542], ["O", 0.823, 0.1475, 0.9637], ["O", 0.3648, 0.9038, 0.873], ["O", 0.0968, 0.6815, 0.9103], ["Zn", 0.668, 0.8145, 0.7024], ["O", 0.8164, 0.4903, 0.6824], ["Zn", 0.4732, 0.8661, 0.8987], ["Zn", 0.002, 0.9756, 0.743], ["O", 0.9466, 0.7117, 0.7372], ["O", 0.0017, 0.1602, 0.8579], ["Zn", 0.9695, 0.303, 0.9478], ["Zn", 0.1656, 0.8718, 0.7037], ["Zn", 0.2954, 0.1968, 0.708], ["O", 0.3253, 0.1603, 0.6303], ["Zn", 0.1484, 0.9946, 0.6504], ["O", 0.5431, 0.9169, 0.7865], ["O", 0.0228, 0.321, 0.6745], ["O", 0.1702, 0.3282, 0.6276], ["O", 0.066, 0.8971, 0.8548], ["O", 0.555, 0.2482, 0.8573], ["O", 0.8853, 0.11, 0.7961], ["O", 0.0184, 0.501, 0.9612], ["Zn", 0.7024, 0.0653, 0.8118], ["Y", 0.65, 0.501, 0.6567], ["O", 0.8301, 0.659, 0.6285], ["Zn", 0.0122, 0.2924, 0.883], ["O", 0.0104, 0.435, 0.7585], ["Zn", 0.3629, 0.4363, 0.8173], ["Y", 0.5098, 0.1871, 0.9327], ["O", 0.9707, 0.9971, 0.9128], ["Y", 0.4917, 0.219, 0.812], ["Zn", 0.5055, 0.6841, 0.9455], ["O", 0.8054, 0.5427, 0.8451], ["Zn", 0.4042, 0.8439, 0.7056], ["Y", 0.4824, 0.1408, 0.6572], ["O", 0.5252, 0.4364, 0.7954], ["O", 0.4418, 0.6874, 0.9068], ["Zn", 0.5732, 0.0733, 0.7602], ["O", 0.0327, 0.9873, 0.9653], ["Zn", 0.5598, 0.087, 0.8688], ["O", 0.5194, 0.8165, 0.6767], ["Zn", 0.655, 0.5753, 0.8267], ["O", 0.2089, 0.4601, 0.8845], ["Zn", 0.0029, 0.169, 0.6441], ["O", 0.3441, 0.169, 0.9617], ["Zn", 0.9962, 0.9991, 0.8742], ["O", 0.1531, 0.3249, 0.9578], ["Zn", 0.1621, 0.5387, 0.8522], ["O", 0.3567, 0.6046, 0.8338], ["Zn", 0.1172, 0.5144, 0.7938], ["Zn", 0.7232, 0.0916, 0.7094], ["O", 0.4846, 0.3114, 0.684], ["O", 0.5016, 0.0187, 0.9614], ["Zn", 0.184, 0.0339, 0.8263], ["O", 0.3414, 0.1958, 0.9056], ["Zn", 0.0347, 0.2448, 0.8214], ["O", 0.1474, 0.6983, 0.8441], ["Y", 0.7514, 0.6429, 0.7627], ["O", 0.3021, 0.233, 0.8317], ["Zn", 0.8006, 0.3847, 0.7649], ["Y", 0.1722, 0.1523, 0.9358], ["Zn", 0.9129, 0.2197, 0.7607], ["O", 0.4439, 0.1456, 0.7647], ["O", 0.0046, 0.4069, 0.8281], ["Zn", 0.8795, 0.9321, 0.7946], ["Zn", 0.1614, 0.8075, 0.8781], ["O", 0.8581, 0.5472, 0.7889], ["Zn", 0.4858, 0.339, 0.7571], ["O", 0.5977, 0.9752, 0.8439], ["O", 0.3164, 0.6581, 0.6306], ["O", 0.51, 0.9919, 0.6291], ["O", 0.5976, 0.0601, 0.909], ["Zn", 0.6038, 0.8336, 0.758], ["O", 0.494, 0.5166, 0.9611], ["Zn", 0.334, 0.8313, 0.6456], ["Zn", 0.1813, 0.4785, 0.6531], ["Zn", 0.8305, 0.4086, 0.8228], ["O", 0.6781, 0.4323, 0.9118], ["O", 0.0245, 0.8122, 0.6743], ["O", 0.6649, 0.8177, 0.6294], ["Zn", 0.4279, 0.528, 0.7123], ["O", 0.0107, 0.5139, 0.6308], ["Zn", 0.1919, 0.3184, 0.7576], ["Y", 0.2472, 0.9302, 0.7679], ["O", 0.3507, 0.4981, 0.6759], ["Y", 0.2006, 0.5671, 0.9249], ["O", 0.6623, 0.3288, 0.631], ["O", 0.1657, 0.1541, 0.6762], ["Y", 0.8956, 0.53, 0.9283], ["O", 0.667, 0.1919, 0.6837], ["O", 0.0318, 0.172, 0.738], ["O", 0.1902, 0.3743, 0.7945], ["Zn", 0.0141, 0.169, 0.6975], ["O", 0.8143, 0.0123, 0.6868], ["O", 0.1839, 0.0202, 0.7299], ["Zn", 0.8751, 0.6752, 0.7], ["O", 0.8236, 0.1528, 0.63], ["O", 0.2384, 0.7833, 0.7292], ["O", 0.7009, 0.2447, 0.8014], ["Y", 0.9909, 0.7205, 0.8188], ["Zn", 0.6652, 0.4412, 0.873], ["O", 0.3371, 0.6747, 0.9608], ["O", 0.7827, 0.7403, 0.8069], ["Zn", 0.0087, 0.6816, 0.6442], ["Zn", 0.067, 0.6304, 0.7483], ["O", 0.8316, 0.6686, 0.9574], ["Zn", 0.3806, 0.2639, 0.8691], ["O", 0.6826, 0.8471, 0.9583], ["O", 0.9626, 0.3764, 0.9114], ["O", 0.5173, 0.4879, 0.8582], ["Zn", 0.6677, 0.9747, 0.6508], ["O", 0.3337, 0.9931, 0.8127], ["Zn", 0.869, 0.8672, 0.9433], ["O", 0.3464, 0.3533, 0.7345], ["O", 0.0676, 0.935, 0.7913], ["O", 0.6759, 0.3509, 0.9614], ["Zn", 0.8324, 0.8244, 0.6486], ["Zn", 0.6665, 0.3376, 0.7077], ["Zn", 0.4817, 0.6618, 0.65], ["Zn", 0.3191, 0.3234, 0.6522], ["O", 0.1755, 0.8444, 0.6276], ["O", 0.164, 0.7119, 0.7872], ["O", 0.5711, 0.6699, 0.7345], ["Zn", 0.6598, 0.0133, 0.9445], ["Y", 0.8499, 0.3383, 0.6573], ["O", 0.9864, 0.9917, 0.6298], ["Zn", 0.639, 0.4998, 0.9464], ["O", 0.566, 0.9416, 0.7293]]}, "definitions": "The barrier for holes is the channel's valence edge less the insulator's, and that for electrons is the insulator's conduction edge less the channel's. By our own rule, the glass's valence edge passes over one filled level for every 20 anions, which in oxides usually puts it 0.2 to 0.7 eV under the highest, and with nitrogen can put it further. Its conduction edge passes over up to as many empty levels that are spread over fewer than ten atoms.", "run_times": ["r²SCAN and HSE06 on the channel's crystal (4 atoms): 11 s on 16 vCPUs (Intel Xeon).", "melt, quench and vibrations of the glass with PET-MAD, 6 runs (126 atoms): 2,283 to 2,630 s each on 4 vCPUs (AMD EPYC).", "r²SCAN relaxation of the glass in the DFT code, 6 runs (126 atoms): 142 to 496 s each on 16 vCPUs (Intel Xeon).", "levels of the glass in the DFT code, once with HSE06 and twice with dielectric-dependent PBE0, 6 runs (126 atoms): 652 to 1,145 s each on 16 vCPUs (Intel Xeon).", "melt and quench of the insulator on the channel with PET-MAD, 10 runs (303 atoms): 1,214 to 1,772 s each on 16 vCPUs (AMD EPYC).", "r²SCAN relaxation of the stack in the DFT code, 10 runs (393 atoms): 318 to 1,704 s each on 16 vCPUs (Intel Xeon)."]}